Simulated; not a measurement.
{"formula": "GdAs", "space_group": "Fm-3m", "property": "relaxed structure and ground state", "method": {"name": "BLYP", "program": "dft", "in_general": "The crystal is relaxed with density functional theory in a plane-wave PAW code, using BLYP, a GGA functional, with spin. DFT starts from a learned potential's guess (PET-MAD or PET-OMat) where that lies near the starting structure, and from the starting structure too where the guess goes far. A few collinear magnetic orders are tried wherever a moment survives, and the relaxation keeps the starting symmetry unless such an order lowers it. All this is at 0 K, for perfectly ordered crystals, without zero-point energy, spin–orbit coupling, a Hubbard U or long-range dispersion forces."}, "caution": "Some of these results are doubtful; see the notes after them.", "values": {"volume_Å3_per_atom": 26.98, "density_g_per_cm3": 7.15, "formation_energy_eV_per_atom": -1.546, "band_gap_eV": 0.0, "magnetic_order": "antiferromagnetic", "net_spin_moment_μB_per_formula_unit": 0.0, "largest_atomic_spin_moment_μB": 6.91}, "structure": {"cell": {"a": 5.998}, "sites": [["Gd", "4a", 0, 0, 0], ["As", "4b", 0.5, 0.5, 0.5]], "relaxed_in": "BLYP", "starting_structure": "a measured one from the Crystallography Open Database", "before_relaxation": {"space_group": "Fm-3m", "cell": {"a": 5.854}, "sites": [["Gd", "4a", 0, 0, 0], ["As", "4b", 0.5, 0.5, 0.5]]}}, "measured": ["Measured at an unlisted temperature: a = 5.854 Å (Wyckoff, Crystal Structures, volume 1, 1963; COD 9008637). The relaxed volume is 7.6% larger."], "notes_on_the_results": {"notes": ["Relaxed GdAs: space group Fm-3m, 2 atoms in the primitive cell, 26.98 Å³ per atom, 7.15 g/cm³", "Neighbours: Gd has 6 As at 3.00 Å [GdAs₆ octahedron]. As has 6 Gd at 3.00 Å.", "Formation energy: −1.546 eV per atom, from hcp Gd (space group P6_3/mmc, antiferromagnetic in BLYP, unlike the real metal) and grey As (space group R-3m).", "Magnetism: undecided, since the lowest states are too close to rank with confidence. One has a net moment of 7.0 μB per formula unit, and the results here are for another, which is antiferromagnetic, with no net moment. Spins are opposed in half of the Gd–Gd pairs at 4.24 Å and in all at 6.00 Å. The spins form alternating (111) layers, 3.5 Å apart. The moments within atomic spheres, whose radii are about 0.4 of each atom's shortest bond and so grow with it, are Gd ±6.91 μB.", "This is the lowest state found from four collinear starts. On the structure relaxed from parallel spins, rougher runs with fewer k-points give the states these energies in meV per Gd, by the share of Gd–Gd pairs that are opposed: this order (half at 4.24 Å and all at 5.99 Å), −1.6; 2/3 at 4.24 Å and none at 5.99 Å, −0.5; 2/3 at 4.24 Å and 1/3 at 5.99 Å, −0.3; parallel, 0. With each relaxed and with the full k-points, this state lies 2.1 meV per Gd below parallel spins.", "Band gap (BLYP): none, or under 0.05 eV, as the valence and conduction bands touch or nearly do. The density of states at the Fermi level, averaged over about 0.1 eV, is 0.04 per eV per atom."]}, "run_times": {"this_calculation": ["BLYP single point, 6 runs (spin-polarised): from 3 s (2 atoms, 6×6×6 k-mesh) to 6 s (4 atoms, 512 k-points, light settings) on 4 vCPUs (AMD EPYC), summing to 26 s.", "BLYP relaxation, 2 runs (2 atoms, spin-polarised): 7 s (12×12×12 k-mesh, 5 steps) and 7 s (16×16×16 k-mesh, 3 steps) on 4 vCPUs (AMD EPYC).", "BLYP relaxation (4 atoms, 2,048 k-points, spin-polarised, 4 steps): 12 s on 16 vCPUs (AMD EPYC).", "BLYP single point with band energies, 2 runs (4 atoms, 2,048 k-points, spin-polarised): 10 s (bands at 213 k-points) and 14 s (bands at 663 k-points) on 16 vCPUs (AMD EPYC).", "BLYP single point with band energies (4 atoms, 2,048 k-points, bands at 8 k-points, spin-polarised): 12 s on 4 vCPUs (AMD EPYC).", "Together these used 13 vCPU-minutes."]}}